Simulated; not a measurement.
{"formula": "C24H32N6NiO12", "space_group": "P-1", "property": "relaxed structure and formation energy", "method": {"name": "r²SCAN+rVV10", "program": "dft", "known_error": "On molecular and organic crystals with hydrogen in our tests, none with a Hubbard U, it put 14 formation energies 0.1 eV per atom below their measured enthalpies, and made volumes 5% too small, on average. Its competing phases and elements may have used any of our builds. Put on one zero, their energies agreed within 0.13 meV per atom in nine of ten, but about one magnetic run in fifty ended in another state."}, "notes": ["The hull is built from a list of measured and predicted phases of these elements, in the same method. Most of those were relaxed by a learned potential and then loosely by DFT, which in a few left the potential's cell as it was.", "In our tests the cohesive energies of 22 transition metals missed by 0.4 eV per atom on average, and a compound carries its elements' errors in proportion.", "The formation energy leaves out zero-point energy, which matters with so much hydrogen, and in our tests those of compounds rich in N–H bonds lay 0.06 to 0.19 eV per atom below their measured enthalpies.", "The cohesive energy is relative to free atoms, and not to free molecules.", "An organic compound can lie far above the hull and still keep, since its bonds change only over high barriers.", "The groups are judged by their atoms' distances, and leave out bonds to metals.", "A label such as N1 counts that element's sites, in the structure's order.", "The formation energy is relative to N₂ molecules, H₂ molecules, ferromagnetic fcc Ni, graphite and O₂ molecules.", "Our list of phases has no other structure of this formula, so none was compared.", "Without a U, the gap in r²SCAN+rVV10 of a compound with moments on an open d shell can be several times too narrow.", "r²SCAN+rVV10 can choose the wrong magnetic order, or give one to a crystal that really has none."], "caution": "Some of these results are doubtful; see the notes after them.", "structure": {"cell": {"a": 8.443, "b": 8.703, "c": 9.613, "alpha": 85.36, "beta": 67.56, "gamma": 86.84}, "sites": [["N", "2i", 0.1203, 0.103, 0.1253], ["N", "2i", 0.4796, 0.209, 0.7049], ["N", "2i", 0.483, 0.7559, 0.5467], ["H", "2i", -0.0191, 0.4693, 0.6614], ["H", "2i", 0.0371, 0.7976, 0.6714], ["H", "2i", 0.0251, 0.3186, 0.0793], ["H", "2i", 0.076, 0.0368, 0.3554], ["H", "2i", 0.109, 0.3337, 0.7195], ["H", "2i", 0.1329, 0.3552, 0.5265], ["H", "2i", 0.2157, 0.2604, 0.939], ["H", "2i", 0.2258, 0.5307, 0.83], ["H", "2i", 0.2918, 0.5742, 0.3616], ["H", "2i", 0.3323, 0.0214, 0.1824], ["H", "2i", 0.3313, 0.5788, 0.0675], ["H", "2i", 0.3753, 0.0559, -0.0119], ["H", "2i", 0.3813, 0.1352, 0.7259], ["H", "2i", 0.4214, 0.1645, 0.4768], ["H", "2i", 0.4493, 0.7252, 0.7715], ["H", "2i", 0.4778, 0.7712, 0.2121], ["Ni", "1a", 0, 0, 0], ["C", "2i", 0.0064, 0.0883, 0.287], ["C", "2i", 0.1096, 0.4162, 0.6276], ["C", "2i", 0.1543, 0.0028, 0.6807], ["C", "2i", 0.1496, 0.2618, 0.0611], ["C", "2i", 0.2462, 0.3634, 0.1209], ["C", "2i", 0.2387, 0.5379, 0.5985], ["C", "2i", 0.256, 0.843, 0.0773], ["C", "2i", 0.2801, 0.0117, 0.0953], ["C", "2i", 0.2823, 0.5832, 0.717], ["C", "2i", 0.3172, 0.6084, 0.4568], ["C", "2i", 0.405, 0.6903, 0.6875], ["C", "2i", 0.4409, 0.7208, 0.4302], ["O", "2i", 0.1315, 0.8107, 0.0454], ["O", "2i", 0.1889, 0.0344, 0.7935], ["O", "2i", 0.2447, 0.0368, 0.5466], ["O", "2i", 0.2669, 0.337, 0.2392], ["O", "2i", 0.2956, 0.4865, 0.0282], ["O", "2i", 0.3675, 0.7462, 0.0908]], "relaxed_in": "r²SCAN+rVV10", "before_relaxation": {"source": "a measured one from the Crystallography Open Database", "space_group": "P-1", "cell": {"a": 8.639, "b": 8.758, "c": 9.834, "alpha": 85.48, "beta": 68.15, "gamma": 88.46}, "sites": [["N", "2i", 0.1181, 0.1073, 0.122], ["N", "2i", 0.4854, 0.2024, 0.7064], ["N", "2i", 0.4954, 0.7616, 0.5341], ["H", "2i", 0.0058, 0.4726, 0.6634], ["H", "2i", 0.0322, 0.7997, 0.6909], ["H", "2i", 0.0432, 0.3133, 0.0655], ["H", "2i", 0.0663, 0.0526, 0.3393], ["H", "2i", 0.1222, 0.3532, 0.7123], ["H", "2i", 0.1349, 0.3693, 0.5452], ["H", "2i", 0.218, 0.2612, 0.9505], ["H", "2i", 0.2588, 0.5461, 0.807], ["H", "2i", 0.2803, 0.5889, 0.3849], ["H", "2i", 0.3043, 0.0241, 0.1864], ["H", "2i", 0.3157, 0.5624, 0.0711], ["H", "2i", 0.3642, 0.0636, 0.0126], ["H", "2i", 0.3982, 0.1435, 0.7299], ["H", "2i", 0.4243, 0.1725, 0.4905], ["H", "2i", 0.4631, 0.7259, 0.7464], ["H", "2i", 0.4751, 0.7816, 0.2242], ["Ni", "1a", 0, 0, 0], ["C", "2i", 0.0039, 0.0959, 0.2788], ["C", "2i", 0.1162, 0.4248, 0.6327], ["C", "2i", 0.1504, 0.0024, 0.6891], ["C", "2i", 0.1513, 0.2653, 0.0566], ["C", "2i", 0.2414, 0.3702, 0.1193], ["C", "2i", 0.2478, 0.5466, 0.5975], ["C", "2i", 0.2494, 0.8505, 0.0789], ["C", "2i", 0.2726, 0.0182, 0.1], ["C", "2i", 0.3021, 0.5907, 0.7077], ["C", "2i", 0.3172, 0.6159, 0.4595], ["C", "2i", 0.4256, 0.6969, 0.6727], ["C", "2i", 0.4436, 0.7277, 0.426], ["O", "2i", 0.1317, 0.8167, 0.042], ["O", "2i", 0.1813, 0.0422, 0.7984], ["O", "2i", 0.2377, 0.0335, 0.5582], ["O", "2i", 0.2612, 0.3455, 0.2334], ["O", "2i", 0.2871, 0.4945, 0.0294], ["O", "2i", 0.3554, 0.7565, 0.0964]]}}, "values": {"formation_energy_eV_per_atom": -0.442, "energy_above_hull_meV_per_atom": 148, "cohesive_energy_eV_per_atom": 4.81, "band_gap_eV": 2.72, "gap_is_direct": true, "least_direct_gap_eV": 2.72, "density_g_per_cm3": 1.67, "volume_Å3_per_atom": 8.67, "magnetic_order": "ferromagnetic", "kind_of_order_is_decided_in_this_method": false, "net_moment_μB_per_formula_unit": 2.0, "covalent_groups_of_non_metals_per_formula_unit": {"C6H7NO6": 2, "C6H9N2": 2}, "dimensions_of_bonding": 0, "is_polar": false, "nearest_neighbours_Å": {"H–O": 1.02, "N–H": 1.02, "H–C": 1.08, "C–O": 1.22, "N–C": 1.33, "C–C": 1.36, "Ni–O": 2.03}, "neighbours": {"N1": "3 C (1 at 1.46, 1 at 1.47 and 1 at 1.48 Å) and 1 Ni at 2.12 Å", "N2": "2 H at 1.02 and 1.03 Å (121° apart) and 1 C at 1.33 Å", "N3": "1 H at 1.04 Å and 2 C at 1.35 and 1.36 Å (C–N–C 122°)", "H1, H2, H3, H4, H5, H6, H7, H8, H9, H10, H12 and H15": "1 C at 1.08 to 1.10 Å", "H11": "1 O at 1.02 Å, facing 1 O at 1.56 Å (O–H···O 162°)", "H13, H14 and H16": "1 N at 1.02 to 1.04 Å, facing 1 O at 1.76 to 1.79 Å (N–H···O 168 to 171°)", "Ni": "4 O (2 at 2.03 and 2 at 2.05 Å) and 2 N at 2.12 Å [NiO₄N₂ octahedron, angles 81 to 99°]", "C1, C4 and C8": "2 H at 1.09 to 1.10 Å (106 to 108° apart), 1 N at 1.46 to 1.48 Å and 1 C at 1.52 to 1.53 Å (N–C–C 111 to 118°)", "C2": "3 H (2 at 1.09 and 1 at 1.10 Å) and 1 C at 1.49 Å", "C3, C5 and C7": "2 O at 1.22 to 1.31 Å (125 to 126° apart) and 1 C at 1.52 to 1.53 Å", "C6": "3 C (1 at 1.38, 1 at 1.41 and 1 at 1.49 Å)", "C9 and C10": "1 H at 1.08 Å and 2 C at 1.36 to 1.41 Å (C–C–C 120 to 121°)", "C11": "1 H at 1.08 Å, 1 N at 1.35 Å and 1 C at 1.36 Å (N–C–C 121°)", "C12": "2 N at 1.33 and 1.36 Å and 1 C at 1.41 Å", "O1 and O2": "1 C at 1.25 to 1.28 Å and 1 Ni at 2.03 to 2.05 Å (C–O–Ni 114 to 116°)", "O3, O4 and O6": "1 C at 1.22 to 1.27 Å", "O5": "1 H at 1.02 Å and 1 C at 1.31 Å"}, "lowest_mixture_of_other_formulas": [{"formula": "(NH4)2CO3·H2O", "space_group": "Pnma", "share_of_atoms": 0.567, "formation_energy_eV_per_atom": -0.855, "structure_is_from": "OQMD"}, {"formula": "C", "share_of_atoms": 0.287}, {"formula": "NH3·H2O", "space_group": "Pbca", "share_of_atoms": 0.093, "formation_energy_eV_per_atom": -0.675}, {"formula": "H2O", "space_group": "R-3", "share_of_atoms": 0.04, "formation_energy_eV_per_atom": -1.067, "structure_is_from": "the Materials Project"}, {"formula": "Ni", "share_of_atoms": 0.013}], "energy_above_that_mixture_meV_per_atom": 148}, "measured": ["Measured at 150 K: a = 8.639 Å, b = 8.758 Å, c = 9.834 Å, α = 85.48°, β = 68.15° and γ = 88.46° (Choudhury et al., Crystal Growth & Design, 2008; COD 4503760). The relaxed volume is 5.5% smaller. In the measured cell, the relaxed fractional coordinates put every atom but H within 0.19 Å of its measured place, and every H within 0.32 Å. A measured place of H is often rough, above all where it was found with X-rays, which hardly see H and put it too near the atom that it is bonded to."], "notes_on_the_results": {"notes": ["DFT reaches this structure both by itself and after a learned potential has taken the relaxation's first steps. No distortion of lower symmetry was looked for, except any that an order of spins or orbitals brings, so the crystal may be unstable against one.", "Another state ties with parallel spins, which are shown by convention.", "Its volume ends 6% smaller than in the measured structure from which it began. The calculation leaves out thermal and zero-point expansion.", "The strongest bonds, judged by their lengths, form separate NiC₁₂O₁₂N₂H₁₄ and C₆H₉N₂ groups, and the shortest contact between those is H–O at 1.56 Å. That joins two of one kind of part, and not parts of different kinds. Between atoms other than H it is O–O at 2.55 Å.", "The magnetic order is undecided, since the lowest states are too close to rank with confidence. The spins lie 8.4 Å or more apart and hardly couple, so they would be paramagnetic at all but the lowest temperatures.", "The band gap is direct, at the zone-boundary point k = (0, 0, 0.5). Both edges of the gap belong to the majority spin. The valence bands are as high at the zone-boundary point k = (0.5, 0, 0.5), to within 0.01 eV. Here k is in the reciprocal axes of the conventional cell."]}, "run_times": {"relaxation_and_ground_state": ["The learned potential PET-OMat, first guess at the structure, which DFT may not use (75 atoms): 25 s on 4 vCPUs (Intel Xeon).", "r²SCAN+rVV10 single point, 19 runs: from 8 s (75 atoms, 12 k-points, spin-polarised, light settings) to 51 s (75 atoms, 72 k-points, spin-polarised) on 16 vCPUs, summing to 5.5 min.", "r²SCAN+rVV10 relaxation, 6 runs (spin-polarised): from 33 s (75 atoms, 18 k-points, 2 steps) to 3.7 min (75 atoms, 18 k-points, 18 steps) on 16 vCPUs, summing to 7.5 min.", "r²SCAN+rVV10 single point with band energies, 2 runs (75 atoms, 72 k-points, spin-polarised): 68 s (bands at 77 k-points) and 2.0 min (bands at 22 k-points) on 16 vCPUs.", "Together these used 4.4 vCPU-hours."]}}